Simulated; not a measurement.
{"formula": "Ca3Cu6(PO4)8", "space_group": "P1", "property": "relaxed structure and formation energy", "method": {"name": "r²SCAN", "program": "dft", "known_error": "On oxides and halides in our tests, it missed measured formation enthalpies by 0.07 eV per atom and volumes by 1% on average. Its competing phases and elements may have used any of our builds. Put on one zero, their energies agreed within 0.13 meV per atom in nine of ten, but about one magnetic run in fifty ended in another state."}, "notes": ["The hull is built from a list of measured and predicted phases of these elements, in the same method. Most of those were relaxed by a learned potential and then loosely by DFT, which in a few left the potential's cell as it was.", "In our tests the cohesive energies of 22 transition metals missed by 0.4 eV per atom on average, and a compound carries its elements' errors in proportion.", "The states at the Fermi level are averaged over about 0.1 eV.", "A label such as Ca1 counts that element's sites, in the structure's order.", "The formation energy is relative to fcc Ca, fcc Cu, black P (measured enthalpies usually start from red P or else from white P, which lies higher) and O₂ molecules.", "Without a U, r²SCAN can turn an insulating oxide or halide with moments into a metal.", "r²SCAN can give a metal moments that are too large, or that the real one lacks, and can choose the wrong order."], "caution": "Some of these results are doubtful; see the notes after them.", "structure": {"cell": {"a": 4.811, "b": 9.079, "c": 14.501, "alpha": 85.28, "beta": 89.38, "gamma": 88.83}, "sites": [["Ca", "1a", 0, 0, 0], ["Ca", "1a", 0.0102, 0.9461, 0.7234], ["Ca", "1a", 0.4973, 0.5088, 0.4793], ["Cu", "1a", 0.0252, 0.3437, 0.8549], ["Cu", "1a", 0.4627, 0.8449, 0.353], ["Cu", "1a", 0.482, 0.4881, 0.9863], ["Cu", "1a", 0.5069, 0.1789, 0.5999], ["Cu", "1a", 0.9579, 0.6507, 0.1129], ["Cu", "1a", 0.9642, 1.0187, 0.4719], ["P", "1a", -0.0086, 0.3253, 0.0669], ["P", "1a", -0.0009, 0.3771, 0.6421], ["P", "1a", 0.4517, 0.8647, 0.5665], ["P", "1a", 0.4581, 0.8565, 0.1417], ["P", "1a", 0.4722, 0.1103, 0.8203], ["P", "1a", 0.4771, 0.172, 0.3837], ["P", "1a", 0.9812, 0.6292, 0.3245], ["P", "1a", 0.9728, 0.6502, 0.9004], ["O", "1a", 0.0343, 0.5715, 0.2281], ["O", "1a", 0.0571, 0.2584, 0.9726], ["O", "1a", 0.053, 0.2017, 0.137], ["O", "1a", 0.0949, 0.7865, 0.3319], ["O", "1a", 0.1047, 0.5129, 0.3929], ["O", "1a", 0.1429, 0.8431, 0.1297], ["O", "1a", 0.1692, 0.4716, 0.0646], ["O", "1a", 0.1695, 0.1234, 0.3819], ["O", "1a", 0.2781, 0.594, 0.8957], ["O", "1a", 0.2661, 1.0128, 0.5508], ["O", "1a", 0.3127, 0.3654, 0.6167], ["O", "1a", 0.2948, -0.0039, 0.873], ["O", "1a", 0.3586, 0.7826, 0.6537], ["O", "1a", 0.3781, 0.2735, 0.83], ["O", "1a", 0.4192, 0.776, 0.4811], ["O", "1a", 0.4345, 0.0763, 0.7165], ["O", "1a", 0.5279, 0.9184, 0.2356], ["O", "1a", 0.5587, 0.2492, 0.4711], ["O", "1a", 0.5275, 0.2703, 0.2985], ["O", "1a", 0.5766, 0.6979, 0.1359], ["O", "1a", 0.5662, 0.97, 0.0685], ["O", "1a", 0.6677, 0.648, 0.3444], ["O", "1a", 0.6559, 0.021, 0.3938], ["O", "1a", 0.6846, 0.3793, 0.0739], ["O", "1a", 0.753, 0.9251, 0.5726], ["O", "1a", 0.7933, 0.5028, 0.907], ["O", "1a", 0.78, 0.1006, 0.8432], ["O", "1a", 0.8615, 0.494, 0.5779], ["O", "1a", 0.886, 0.2188, 0.6354], ["O", "1a", 0.9007, 0.7504, 0.8177], ["O", "1a", 0.9085, 0.7286, 0.989], ["O", "1a", 0.9547, 0.4265, 0.7407]], "relaxed_in": "r²SCAN", "before_relaxation": {"source": "a calculated one from the Materials Project", "space_group": "P1", "cell": {"a": 4.905, "b": 9.197, "c": 14.558, "alpha": 84.8, "beta": 89.88, "gamma": 89.36}, "sites": [["Ca", "1a", 0, 0, 0], ["Ca", "1a", 0.0311, 0.9525, 0.7295], ["Ca", "1a", 0.4969, 0.4987, 0.492], ["Cu", "1a", 0.0377, 0.3387, 0.8731], ["Cu", "1a", 0.4626, 0.8295, 0.3693], ["Cu", "1a", 0.4977, 0.4988, 0.9939], ["Cu", "1a", 0.52, 0.1743, 0.6132], ["Cu", "1a", 0.9612, 0.6651, 0.1166], ["Cu", "1a", 0.9995, 0.9982, 0.4904], ["P", "1a", 0.0072, 0.3451, 0.0855], ["P", "1a", 0.0078, 0.3734, 0.6551], ["P", "1a", 0.4861, 0.8427, 0.5855], ["P", "1a", 0.4865, 0.8756, 0.1539], ["P", "1a", 0.5056, 0.1207, 0.8348], ["P", "1a", 0.507, 0.1524, 0.4008], ["P", "1a", 0.9882, 0.6214, 0.333], ["P", "1a", 0.9887, 0.653, 0.9037], ["O", "1a", 0.0415, 0.5828, 0.2325], ["O", "1a", 0.0635, 0.2594, 0.998], ["O", "1a", 0.0755, 0.2462, 0.1691], ["O", "1a", 0.0906, 0.7781, 0.3482], ["O", "1a", 0.131, 0.5022, 0.3945], ["O", "1a", 0.1808, 0.8685, 0.1314], ["O", "1a", 0.1839, 0.4915, 0.0706], ["O", "1a", 0.2055, 0.0996, 0.3973], ["O", "1a", 0.2888, 0.5972, 0.8988], ["O", "1a", 0.3014, 0.9915, 0.5724], ["O", "1a", 0.316, 0.369, 0.6313], ["O", "1a", 0.348, 0.0022, 0.8912], ["O", "1a", 0.3993, 0.7608, 0.6737], ["O", "1a", 0.4034, 0.2779, 0.848], ["O", "1a", 0.4362, 0.758, 0.4997], ["O", "1a", 0.456, 0.0819, 0.732], ["O", "1a", 0.5404, 0.9148, 0.2542], ["O", "1a", 0.5654, 0.2405, 0.4869], ["O", "1a", 0.5751, 0.2514, 0.3171], ["O", "1a", 0.5933, 0.7181, 0.1397], ["O", "1a", 0.6274, 0.9945, 0.0929], ["O", "1a", 0.6808, 0.6292, 0.3563], ["O", "1a", 0.6821, 0.0044, 0.4167], ["O", "1a", 0.7043, 0.3998, 0.0881], ["O", "1a", 0.7872, 0.8997, 0.5902], ["O", "1a", 0.8104, 0.507, 0.9161], ["O", "1a", 0.8157, 0.1119, 0.8517], ["O", "1a", 0.862, 0.4898, 0.5925], ["O", "1a", 0.9104, 0.213, 0.6427], ["O", "1a", 0.9181, 0.7515, 0.8193], ["O", "1a", 0.9267, 0.7393, 0.9894], ["O", "1a", 0.951, 0.4139, 0.755]]}}, "values": {"formation_energy_eV_per_atom": -1.933, "energy_above_hull_meV_per_atom": 140, "cohesive_energy_eV_per_atom": 4.95, "band_gap_eV": 0.0, "states_at_fermi_level_per_eV_per_atom": 0.1, "unenhanced_sommerfeld_coefficient_mJ_per_K2_per_mol_of_atoms": 0.24, "density_g_per_cm3": 3.32, "volume_Å3_per_atom": 12.88, "magnetic_order": "ferromagnetic", "kind_of_order_is_decided_in_this_method": false, "net_moment_μB_per_formula_unit": 1.48, "dimensions_of_bonding": 3, "is_polar": true, "nearest_neighbours_Å": {"P–O": 1.48, "Cu–O": 1.79, "Ca–O": 2.22}, "neighbours": {"Ca1": "8 O at 2.31 to 2.91 Å", "Ca2": "9 O at 2.22 to 2.99 Å", "Ca3": "6 O at 2.27 to 2.46 Å [1 more O at 3.17 Å]", "Cu1": "5 O (4 at 1.79 to 2.00 and 1 at 2.54 Å) [1 more O at 2.71 Å]", "Cu2 and Cu5": "5 O at 1.80 to 2.07 Å", "Cu3 and Cu6": "4 O at 1.82 to 1.92 Å [CuO₄ square]", "Cu4": "6 O (5 at 1.89 to 2.10 and 1 at 2.63 Å) [1 more O at 3.05 Å]", "P1, P2, P3, P4, P5, P6, P7 and P8": "4 O at 1.48 to 1.60 Å", "O1, O4, O8, O9, O14, O17, O20, O24 and O32": "1 P at 1.54 to 1.56 Å and 1 Cu at 1.79 to 1.91 Å (P–O–Cu 125 to 134°)", "O2, O6, O11, O15, O18, O22 and O31": "1 P at 1.54 to 1.57 Å, 1 Cu at 1.82 to 2.04 Å (P–O–Cu 123 to 130°) and 1 Ca at 2.36 to 2.53 Å", "O3": "1 P at 1.48 Å and 1 Ca at 2.83 Å", "O5, O13, O28 and O30": "1 P at 1.48 to 1.51 Å and 1 Ca at 2.22 to 2.48 Å", "O7, O23 and O26": "1 P at 1.59 to 1.60 Å and 2 Cu at 1.87 to 2.07 Å", "O10": "1 P at 1.60 Å and 2 Cu at 1.86 and 2.10 Å", "O12 and O21": "1 P at 1.51 Å and 2 Ca (1 at 2.31 and 1 at 2.65 to 2.91 Å)", "O16": "1 P at 1.57 Å, 1 Cu at 1.89 Å (P–O–Cu 135°) and 2 Ca at 2.38 and 2.99 Å", "O19": "1 P at 1.48 Å", "O25": "1 P at 1.57 Å, 2 Cu at 1.92 and 2.63 Å and 1 Ca at 2.55 Å", "O27": "1 P at 1.52 Å, 1 Cu at 2.54 Å and 2 Ca at 2.55 and 2.61 Å", "O29": "1 P at 1.56 Å, 1 Cu at 1.95 Å (P–O–Cu 124°) and 1 Ca at 2.75 Å"}, "shortest_distances_of_other_pairs_Å": {"Ca–P": 3.11, "Cu–Cu": 3.26, "Ca–Cu": 3.34}, "lowest_mixture_of_other_formulas": [{"formula": "CaCuP2O7", "space_group": "P2_1/c", "share_of_atoms": 0.673, "formation_energy_eV_per_atom": -2.419, "structure_is_from": "the Materials Project"}, {"formula": "Cu3(PO4)2", "space_group": "P-1", "share_of_atoms": 0.265, "formation_energy_eV_per_atom": -1.667, "structure_is_from": "the Materials Project"}, {"formula": "O2", "space_group": "C2/m", "share_of_atoms": 0.061, "formation_energy_eV_per_atom": -0.028, "structure_is_from": "the Materials Project"}], "energy_above_that_mixture_meV_per_atom": 140}, "notes_on_the_results": {"notes": ["DFT reaches this structure both by itself and after a learned potential has taken the relaxation's first steps. No distortion of lower symmetry was looked for, except any that an order of spins or orbitals brings, so the crystal may be unstable against one.", "The crystal's relaxation moved far from the starting structure.", "Through its 8 O, Ca1 shares edges with 1 Ca, 2 Cu and 2 P, and corners with 2 Ca and 4 P. Through its 9 O, Ca2 shares a face with 1 Cu, edges with 1 Ca, 2 Cu and 3 P, and corners with 2 Ca, 1 Cu and 3 P. Through its 6 O, Ca3 shares edges with 2 Cu, and corners with 6 P. Through its 4 to 6 O, each Cu shares a face with 0 to 1 Ca, edges with 0 to 2 Ca and 0 to 1 P, and corners with 0 to 1 Ca, 1 to 3 Cu (Cu–O–Cu 90 to 132°) and 4 to 5 P. Through its 4 O, each P shares edges with 0 to 2 Ca and 0 to 1 Cu, and corners with 0 to 3 Ca and 3 to 4 Cu.", "No other structure of this formula was found to lie lower.", "The magnetic order is undecided, since the lowest states are too close to rank with confidence."]}, "run_times": {"relaxation_and_ground_state": ["The learned potential PET-MAD, first guess at the structure, which DFT may not use (49 atoms): 35 s on 4 vCPUs (AMD EPYC).", "r²SCAN single point, 26 runs: from 25 s (49 atoms, 48 k-points, light settings) to 14 min (98 atoms, 90 k-points, spin-polarised) on 16 vCPUs, summing to 77 min.", "r²SCAN relaxation, 5 runs: from 71 s (49 atoms, 24 k-points, spin-polarised, 7 steps) to 14 min (98 atoms, 32 k-points, spin-polarised, 15 steps) on 16 vCPUs, summing to 33 min.", "r²SCAN single point with band energies, 2 runs (49 atoms, 180 k-points, spin-polarised): 4.2 min (bands at 29 k-points) and 6.5 min (bands at 214 k-points) on 16 vCPUs (AMD EPYC).", "Together these used 32 vCPU-hours."]}}